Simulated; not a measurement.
{"subject": "Segregation of Cl in place of W to the (103)[010] symmetric tilt boundary of WSi2 (C11b)", "series": ["Guests in place of W at the (103)[010] symmetric tilt boundary of WSi2 (C11b), in which the guest changes", "Cl in place of W at the grain boundaries of WSi2 (C11b), in which the boundary changes"], "method": "Plane-wave PAW r²SCAN, at a cutoff of 360 eV, with no spin–orbit coupling, zero-point energy or entropy. The periodic cell has 210 sites and one guest for every 1.00 nm² of the boundary, 10.1 Å from its images. Its size is fixed, and its second boundary, whose atoms are held, is 14.2 Å away. The learned potential PET-MAD proposed forms at the boundary from 24 starts. r²SCAN relaxed 3 of those forms, mostly the likeliest to be lowest. The perfect crystal, in a cell of 81 sites, was searched likewise. Throughout, the perfect crystal included, the guest replaces one W atom. It may prefer another sort of site, which isn't compared here. A guest beside a vacancy wasn't tried, and a large one may lie lower there. Relaxations ran to 0.015 eV/Å, looser than the program's default, on 4 k-points with a Gaussian smearing of 0.25 eV. Each energy is a single point on 19 k-points, at a smearing of 0.15 eV, with a search for lower electronic states, extrapolated to no smearing. In those the program solves a few k-points and interpolates to the rest, which isn't its default, and the search's trials take a coarser mesh. The other cells' meshes are about as dense. The other methods are such single points on r²SCAN's lowest structures, scaled to their own volume of WSi2: PBEsol (390 eV, lengths × 0.9988) and RPBE (390 eV, lengths × 1.011). Neighbours are an element's atoms up to 1.25 times as far as its nearest. A segregation energy is a form's energy less that of the guest's lowest form in the perfect crystal, so a negative one means that the boundary binds it. The perfect crystal's lowest form was also relaxed in r²SCAN in a cell of 432 sites. That changes its lowest energy by -0.03 eV in r²SCAN, -0.02 eV in PBEsol and -0.02 eV in RPBE, and the segregation energies count from there. Whether the guest would dissolve or precipitate isn't tested.", "known_errors": "In our tests on 6 cases in conducting compounds, twice the area moved the lowest segregation energy by 0.03 eV on average (3% of the mean size, and at most 0.05 eV), and the change in the work of separation by 0.02 eV on average (2% of the mean size, and at most 0.03 eV). Harder searches on other potentials found a form over 0.05 eV lower, in the bulk or at the boundary, in 1 of 20 random cases, and on the faces in 1 of 20. The wider cells were of NiAl, RuAl and TiN, the searches were in those, ZrN and TaN, and neither had a silicide or an antisite. In MoSi2 and WSi2 a defect's energy can converge slowly with the cell's size. So a weak binding's sign may differ at a lower coverage. ", "lab_check": "Too few measurements could be compared to pass or fail our segregation energies in conducting compounds. Against the only one, a loosely measured free energy in NiAl, r²SCAN bound the guest too strongly, by 438% of the measured size.", "clean_boundary": {"method": "r²SCAN", "crystal": "C11b", "disorientation_deg": 78.16, "energy_J_m2": 0.89, "excess_volume_A": 0.03, "work_of_separation_J_m2": 4.23, "roomiest_hole_radius_A": 1.75, "roomiest_hole_radius_in_the_bulk_A": 1.74, "repeat_in_coincidence_cells": 1, "found_by": "A search of 1,704 trials on interatomic potentials, ranked by the learned PET-MAD, varied the grains' slide, the boundary's number of atoms and its repeat, at the crystal's composition. r²SCAN relaxed the lowest candidates, and this is the lowest of those that ended soundly, or the simplest that ties with it."}, "in_the_perfect_crystal": [{"form": "in place of W", "r²SCAN": {"site_without_the_guest": {"neighbours": "10 Si at a mean 2.61 Å and 4 W at a mean 3.21 Å", "Voronoi_volume_A3": 13.4}, "guest_off_that_site_A": 0.89, "guest_to_neighbours_A": {"Si": [2.07, 2.45, 2.45, 2.45, 2.45]}, "guest_Voronoi_volume_A3": 14.2, "largest_move_of_the_host_A": 0.34, "guest_Bader_charge_e": -1.07}}], "at_the_boundary": [{"form": "in place of W, 1.5 Å from the plane", "such_places_per_nm2": 10.05, "r²SCAN": {"site_without_the_guest": {"neighbours": "10 Si at a mean 2.62 Å and 4 W at a mean 3.21 Å", "Voronoi_volume_A3": 13.5}, "guest_off_that_site_A": 0.89, "guest_to_neighbours_A": {"Si": [2.14, 2.34, 2.34, 2.56, 2.56]}, "guest_Voronoi_volume_A3": 14.3, "largest_move_of_the_host_A": 0.38, "guest_Bader_charge_e": -1.1, "segregation_energy_eV": -1.29}}, {"form": "in place of W, 0.2 Å from the plane", "such_places_per_nm2": 5.02, "r²SCAN": {"site_without_the_guest": {"neighbours": "10 Si at a mean 2.61 Å and 4 W at a mean 3.22 Å", "Voronoi_volume_A3": 13.3}, "guest_off_that_site_A": 0.96, "guest_to_neighbours_A": {"Si": [2.23, 2.26, 2.26, 2.58]}, "guest_Voronoi_volume_A3": 14.5, "largest_move_of_the_host_A": 0.31, "guest_Bader_charge_e": -1.09, "segregation_energy_eV": -0.33}}], "lowest_form": {"segregation_energy_eV": {"r²SCAN": -1.29, "PBEsol": -1.24, "RPBE": -1.22}, "agreement": "The methods agree on the sign. In r²SCAN, PBEsol and RPBE the boundary binds the guest. They span 0.07 eV, or 5% of the largest."}, "cohesion": {"method": "The cell is parted at the weakest cut that was found for the clean boundary (others may be as weak) by 13 Å of vacuum, with a dipole correction, and relaxed. The change in the work of separation is the guest's energy on the faces less that in its lowest form at the boundary (Rice and Wang's measure), so a positive one strengthens it and a negative one embrittles it. This is ideal brittle parting, with no plasticity, and it matters only as far as the guest gathers there. r²SCAN relaxed 4 of the potential's forms on the faces.", "lab_check": "Too few measurements could be compared to pass or fail our changes to cohesion in conducting compounds. r²SCAN had the right sign for 0 of 2 guests that mechanical tests find to strengthen NiAl's boundaries, or for 2 of 2 with the guest left where the cut finds it. No other compound was checked.", "doubts": ["Some of these results are doubtful; see the notes after them."], "with_the_guest_in_its_lowest_form_on_or_just_under_either_face": {"form": "1.8 Å beyond the outermost plane of a face that ends in Si and W, with one W site left empty 2.9 Å away", "r²SCAN": {"site_without_the_guest": {"neighbours": "7 Si at a mean 2.54 Å and 3 W at a mean 3.19 Å"}, "guest_off_that_site_A": 2.87, "guest_to_neighbours_A": {"Si": [2.22], "W": [2.6]}, "largest_move_of_the_host_A": 0.73, "guest_Bader_charge_e": -0.69, "change_in_work_function_eV": 0.03, "segregation_energy_eV": -7.45}, "change_in_work_of_separation_eV_per_guest": {"r²SCAN": -6.16, "PBEsol": -5.44, "RPBE": -5.77}, "at_this_coverage": {"r²SCAN": {"J_m2": -0.99, "percent_of_the_clean_work": -23.4}}, "agreement": "The methods agree on the sign. In r²SCAN, PBEsol and RPBE it lowers the work of this parting, which may not be the easiest. They span 0.72 eV, or 12% of the largest."}, "with_the_guest_left_where_that_cut_finds_it": {"form": "2.0 Å beyond the outermost plane of a face that ends in Si and W, with one W site left empty 3.5 Å away", "r²SCAN": {"site_without_the_guest": {"neighbours": "7 Si at a mean 2.54 Å and 3 W at a mean 3.19 Å"}, "guest_off_that_site_A": 3.48, "guest_to_neighbours_A": {"Si": [2.14]}, "largest_move_of_the_host_A": 0.33, "guest_Bader_charge_e": -0.77, "change_in_work_function_eV": 0.21, "segregation_energy_eV": -7.33}, "change_in_work_of_separation_eV_per_guest": {"r²SCAN": -6.04, "PBEsol": -5.33, "RPBE": -5.73}, "at_this_coverage": {"r²SCAN": {"J_m2": -0.97, "percent_of_the_clean_work": -23.0}}, "agreement": "The methods agree on the sign. In r²SCAN, PBEsol and RPBE it lowers the work of this parting, which may not be the easiest. They span 0.71 eV, or 12% of the largest."}, "notes_on_the_results": {"doubts": ["A form on the faces that relaxed about 0.4 eV lower isn't counted, since in it the guest and another defect lie apart."]}}, "structure": {"about": "The lowest form at the boundary, relaxed in r²SCAN, in Å, from the guest outwards. The boundary is normal to z.", "cell": [[8.029, -6.199, 0.0], [8.029, 6.199, 0.0], [0.0, 0.0, 28.349]], "atoms": "Cl 0.00 0.00 0.00; Si 0.00 1.16 1.79; Si 1.69 1.46 -0.68; Si -1.69 1.46 -0.68; Si 1.68 -1.18 1.52; Si -1.68 -1.18 1.52; Si 1.58 -0.22 -2.56; Si -1.58 -0.22 -2.56; Si 1.57 -2.68 -0.55; Si -1.57 -2.68 -0.55; W 0.00 1.87 -2.68; W 3.26 -0.67 -0.59; W -3.26 -0.67 -0.59; Si 0.00 -2.28 -2.58; Si 0.00 3.44 -0.59; W 0.00 -3.20 1.48; W 0.00 -0.67 3.51; Si -3.17 0.95 1.44; Si 3.17 0.95 1.44; W -1.61 3.04 1.45; W 1.61 3.04 1.45; Si -1.68 1.38 3.55; Si 1.68 1.38 3.55; W -3.24 1.84 -2.64; W 3.24 1.84 -2.64; Si 0.00 0.20 -4.65; Si -1.61 -2.76 3.50; Si 1.61 -2.76 3.50; Si 3.21 -2.30 -2.62; Si -3.21 -2.30 -2.62; W -3.23 -3.18 1.47; W 3.24 -3.18 1.47; Si 3.23 3.48 -0.59; Si -3.23 3.48 -0.59; W -3.21 -0.69 3.55; W 3.21 -0.69 3.55; Si 0.00 -4.81 -0.56; Si 0.00 3.47 3.51; Si 1.61 3.90 -2.63; Si -1.61 3.90 -2.63; Si 4.84 1.41 -0.58; Si -4.84 1.41 -0.58; Si -4.81 -1.13 1.46; Si 4.81 -1.13 1.46; W 1.60 -1.87 -4.62; W -1.60 -1.87 -4.62; Si 0.00 5.06 1.44; W 1.60 -4.36 -2.60; W -1.60 -4.36 -2.60; Si -1.62 2.27 -4.64; Si 1.62 2.27 -4.64; Si 4.82 -0.22 -2.62; Si -4.82 -0.22 -2.62; Si 3.20 0.18 -4.63; Si -3.20 0.18 -4.63; Si -1.60 -0.26 5.54; Si 1.61 -0.26 5.54; W 0.00 1.80 5.53; Si -3.22 3.46 3.50; Si 3.22 3.46 3.50; Si 0.00 -4.83 3.48; Si 0.00 -2.34 5.54; Si 0.00 -3.92 -4.60; Si -4.81 1.37 3.49; Si 4.81 1.37 3.49; W 0.00 4.33 -4.64; W 6.42 -0.67 -0.60; W -6.42 -0.67 -0.60; Si 0.00 5.97 -2.60; Si -6.42 0.98 1.45; Si 6.42 0.97 1.45; W -3.22 1.80 5.54; W 3.22 1.80 5.54; Si 0.00 -1.44 -6.64; Si -3.21 -2.34 5.54; Si 3.21 -2.34 5.54; W -1.61 0.62 -6.66; W 1.61 0.62 -6.66; Si -1.61 3.86 5.54; Si 1.61 3.86 5.54; W -4.81 -1.87 -4.64; W 4.81 -1.87 -4.64; Si -4.83 2.27 -4.63; Si 4.83 2.27 -4.63; Si 0.00 2.68 -6.66; W -1.60 -4.40 5.52; W 1.61 -4.40 5.52; Si -4.83 -0.25 5.53; Si 4.83 -0.25 5.53; W -6.42 -0.69 3.50; W 6.42 -0.69 3.50; Si -3.21 -1.44 -6.64; Si 3.21 -1.44 -6.64; Si 0.00 0.16 7.56; Si -1.60 -3.52 -6.66; Si 1.60 -3.52 -6.66; Si -3.22 2.68 -6.67; Si 3.22 2.68 -6.67; Si 6.43 0.19 -4.64; Si -6.43 0.19 -4.64; W -1.60 -1.90 7.55; W 1.61 -1.90 7.55; Si -1.60 2.24 7.54; Si 1.61 2.24 7.54; Si 0.00 5.95 5.52; Si -3.21 0.16 7.56; Si 3.21 0.16 7.56; W -4.82 0.62 -6.65; W 4.82 0.62 -6.65; Si 1.61 4.76 -6.64; Si -1.61 4.76 -6.64; Si 0.00 -3.96 7.54; W 0.00 -5.58 -6.65; W 0.00 4.30 7.55; Si 0.00 1.05 -8.66; Si -1.61 -1.04 -8.68; Si 1.61 -1.04 -8.68; W -4.82 -1.90 7.55; W 4.82 -1.90 7.55; W 0.00 -3.09 -8.67; Si -4.82 2.24 7.54; Si 4.82 2.24 7.54; Si -3.21 1.05 -8.66; Si 3.21 1.05 -8.66; W -1.61 3.11 -8.67; W 1.61 3.11 -8.67; Si 0.00 -1.46 9.56; W -1.61 0.60 9.57; W 1.61 0.60 9.57; W -3.21 -3.09 -8.67; W 3.21 -3.09 -8.67; Si -6.42 0.16 7.56; Si 6.42 0.16 7.56; Si 0.00 2.66 9.58; Si -4.82 -1.04 -8.67; Si 4.82 -1.04 -8.67; Si 0.00 5.17 -8.67; Si -3.21 -1.46 9.56; Si 3.21 -1.46 9.56; Si -1.60 -3.54 9.58; Si 1.60 -3.54 9.58; Si -3.21 2.66 9.58; Si 3.21 2.66 9.58; W 0.00 -0.61 -10.68; W -4.82 0.60 9.57; W 4.82 0.60 9.57; Si -1.60 4.74 9.56; Si 1.61 4.74 9.56; Si -6.42 1.05 -8.66; Si 6.42 1.05 -8.66; Si -1.61 1.45 -10.69; Si 1.61 1.45 -10.69; W 0.00 -5.60 9.57; Si 1.61 -2.67 -10.69; Si -1.60 -2.67 -10.69; W 3.21 -0.61 -10.68; W -3.21 -0.61 -10.68; Si 0.00 3.53 -10.69; Si 0.00 1.03 11.58; Si 0.00 -4.75 -10.69; Si -3.21 3.53 -10.69; Si 3.21 3.53 -10.69; Si 1.61 -1.05 11.59; Si -1.61 -1.05 11.59; Si -4.82 1.45 -10.69; Si 4.82 1.45 -10.69; W 0.00 -3.11 11.59; Si -3.21 1.03 11.58; Si 3.21 1.03 11.58; W 1.61 3.09 11.59; W -1.61 3.09 11.59; W -3.21 -3.11 11.59; W 3.21 -3.11 11.59; W -6.42 -0.61 -10.68; W 6.42 -0.61 -10.68; Si -4.82 -1.05 11.59; Si 4.82 -1.05 11.59; Si 0.00 5.15 11.59; Si -1.61 -0.15 -12.72; Si 1.61 -0.15 -12.72; W 0.00 1.87 -12.72; Si 0.00 -2.28 -12.72; W -3.21 1.87 -12.72; W 3.21 1.87 -12.72; Si -6.42 1.03 11.58; Si 6.42 1.03 11.58; Si -3.21 -2.28 -12.72; Si 3.21 -2.28 -12.72; Si -1.61 3.92 -12.72; Si 1.61 3.92 -12.72; W -1.61 -4.33 -12.72; W 1.61 -4.33 -12.72; Si -4.82 -0.15 -12.72; Si 4.82 -0.15 -12.72; W 0.00 -0.62 13.60; Si -1.61 1.44 13.61; Si 1.61 1.44 13.61; Si -1.61 -2.67 13.61; Si 1.61 -2.67 13.61; W -3.21 -0.62 13.59; W 3.21 -0.62 13.60; Si 0.00 3.52 13.61; Si 0.00 6.05 -12.72; Si 0.00 -4.76 13.61; Si -3.21 3.52 13.61; Si 3.21 3.52 13.61; Si -4.82 1.44 13.61; Si 4.82 1.44 13.61; W 6.42 -0.62 13.60; W -6.42 -0.62 13.60"}, "run_times": ["relaxations with the learned potential PET-MAD, which propose the guest's sites, 3 runs (81 to 210 atoms): 41 to 311 s each on 16 vCPUs (AMD EPYC, Intel Xeon).", "r²SCAN relaxation, 15 runs (81 to 210 atoms): 34 to 882 s each on 8 vCPUs (AMD EPYC, Intel Xeon).", "r²SCAN single point, with a search for lower electronic states, in the DFT code, 4 runs (81 atoms): 218 to 269 s each on 8 vCPUs (AMD EPYC).", "PBEsol stresses of the perfect crystal, for its lattice, in the DFT code (3 atoms): 22 s on 16 vCPUs (AMD EPYC).", "PBEsol single point, with a search for lower electronic states, in the DFT code, 4 runs (81 atoms): 107 to 144 s each on 8 vCPUs (AMD EPYC, Intel Xeon).", "RPBE stresses of the perfect crystal, for its lattice, in the DFT code (3 atoms): 25 s on 16 vCPUs (AMD EPYC).", "RPBE single point, with a search for lower electronic states, in the DFT code, 4 runs (81 atoms): 99 to 165 s each on 8 vCPUs (AMD EPYC).", "r²SCAN single point, with a search for lower electronic states, in the DFT code, 3 runs (210 atoms): 599 to 1,159 s each on 16 vCPUs (AMD EPYC, Intel Xeon).", "PBEsol single point, with a search for lower electronic states, in the DFT code, 5 runs (210 atoms): 20 to 34 s each on one H200.", "RPBE single point, with a search for lower electronic states, in the DFT code, 5 runs (210 atoms): 22 to 34 s each on one H200.", "r²SCAN single point, with a search for lower electronic states, in the DFT code, 3 runs (210 atoms): 44 to 51 s each on one H200.", "r²SCAN relaxation (432 atoms): 16 s on one H100.", "r²SCAN single point, with a search for lower electronic states, in the DFT code, 2 runs (432 atoms): 55 to 77 s each on one H100.", "PBEsol single point, with a search for lower electronic states, in the DFT code, 2 runs (432 atoms): 23 to 32 s each on one H100.", "RPBE single point, with a search for lower electronic states, in the DFT code, 2 runs (432 atoms): 25 to 35 s each on one H100."]}